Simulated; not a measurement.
{"formula": "CaFeSi2O6", "space_group": "C2/c", "property": "relaxed structure and ground state", "method": {"name": "BLYP", "program": "dft", "in_general": "The crystal is relaxed with density functional theory in a plane-wave PAW code, using BLYP, a GGA functional, with spin. DFT starts from a learned potential's guess (PET-MAD or PET-OMat) where that lies near the starting structure, and from the starting structure too where the guess goes far. A few collinear magnetic orders are tried wherever a moment survives, and the relaxation keeps the starting symmetry unless such an order lowers it. All this is at 0 K, for perfectly ordered crystals, without zero-point energy, spin–orbit coupling, a Hubbard U or long-range dispersion forces."}, "values": {"volume_Å3_per_atom": 11.83, "density_g_per_cm3": 3.48, "formation_energy_eV_per_atom": -2.595, "band_gap_eV": 0.21, "least_direct_gap_eV": 0.21, "magnetic_order": "antiferromagnetic", "net_spin_moment_μB_per_formula_unit": 0.0, "largest_atomic_spin_moment_μB": 3.42}, "structure": {"cell": {"a": 10.118, "b": 9.088, "c": 5.318, "beta": 104.6}, "sites": [["Ca", "4e", 0, 0.2013, 0.25], ["Fe", "4e", 0, 0.5848, 0.25], ["Si", "8f", 0.2106, 0.0942, 0.7627], ["O", "8f", 0.1234, 0.4061, 0.1571], ["O", "8f", 0.1331, 0.2471, 0.6737], ["O", "8f", 0.1509, 0.018, 0.0016]], "relaxed_in": "BLYP", "starting_structure": "a measured one from the Crystallography Open Database", "before_relaxation": {"space_group": "C2/c", "cell": {"a": 9.845, "b": 9.029, "c": 5.245, "beta": 104.78}, "sites": [["Ca", "4e", 0, 0.1997, 0.25], ["Fe", "4e", 0, 0.5925, 0.25], ["Si", "8f", 0.2122, 0.0924, 0.7675], ["O", "8f", 0.1196, 0.4099, 0.1523], ["O", "8f", 0.1372, 0.2464, 0.6768], ["O", "8f", 0.1499, 0.0197, 0.0074]]}}, "measured": ["Measured at 298 K: a = 9.845 Å, b = 9.029 Å, c = 5.245 Å and β = 104.78° (Redhammer, American Mineralogist, 2006; COD 9010072). The relaxed volume is 5.0% larger. In the measured cell, the relaxed fractional coordinates put every atom within 0.07 Å of its measured place."], "notes_on_the_results": {"notes": ["Relaxed CaFeSi₂O₆: space group C2/c, 20 atoms in the primitive cell, 11.83 Å³ per atom, 3.48 g/cm³", "Neighbours: Ca has 8 O (4 at 2.35 to 2.36 and 4 at 2.66 to 2.81 Å). Fe has 6 O (2 at 2.14, 2 at 2.18 and 2 at 2.21 Å) [FeO₆ octahedron, angles 84 to 94°]. Si has 4 O at 1.61 to 1.71 Å [SiO₄ tetrahedron, angles 103 to 118°]. O1 has 1 Si at 1.63 Å, 2 Fe at 2.18 and 2.21 Å and 1 Ca at 2.36 Å. O2 has 1 Si at 1.61 Å, 1 Fe at 2.14 Å and 1 Ca at 2.35 Å. O3 has 2 Si at 1.69 and 1.71 Å (138° apart) and 2 Ca at 2.66 and 2.81 Å. The shortest Fe–Fe distance is 3.07 Å, Ca–Si 3.16 Å, Si–Si 3.16 Å, Ca–Fe 3.29 Å and Fe–Si 3.36 Å.", "Formation energy: −2.595 eV per atom, from fcc Ca (space group Fm-3m), ferromagnetic bcc Fe (space group Im-3m), Si (space group Fd-3m) and O₂ molecules.", "Magnetism: antiferromagnetic, with no net moment. Spins are parallel out to 5.32 Å, and opposed in all of the Fe–Fe pairs at 5.91 Å and in all at 6.80 Å. The spins form alternating (100) layers, 4.9 Å apart. The moments within atomic spheres, whose radii are about 0.4 of each atom's shortest bond and so grow with it, are Fe ±3.42, O1 ±0.07, O2 ±0.04 μB.", "This is the lowest state found from 12 collinear starts. On the structure relaxed from parallel spins, rougher runs with fewer k-points give the states these energies in meV per Fe, by the share of Fe–Fe pairs that are opposed: this order (none at 3.07 Å and all at 5.91 Å), −2.3; none at 3.07 Å and half at 5.91 Å, −1.2; parallel, 0; 1/4 at 3.07 Å and half at 5.91 Å, +38; all at 3.07 Å and all at 5.91 Å, +116. With the full k-points, and relaxed only where that promised a gain, this state lies 2.3 meV per Fe below parallel spins. Relaxing this order promised next to no gain, so its structure is the one to which the parallel start relaxed. The list leaves out further states, from +63 up.", "Band gap (BLYP): 0.21 eV, direct. That is in the zone of the magnetic cell, which is twice as large as the crystal's primitive cell and folds its bands."]}, "run_times": {"this_calculation": ["BLYP single point, 7 runs (20 atoms): from 6 s (48 k-points, light settings) to 35 s (48 k-points, spin-polarised, light settings) on 4 vCPUs, summing to 2.1 min.", "BLYP single point, 12 runs (spin-polarised): from 6 s (40 atoms, 24 k-points, light settings) to 55 s (80 atoms, 20 k-points, light settings) on 16 vCPUs, summing to 3.9 min.", "BLYP relaxation (20 atoms, 168 k-points, spin-polarised, 12 steps): 3.7 min on 16 vCPUs (Intel Xeon).", "BLYP single point with band energies, 2 runs (40 atoms, 90 k-points, spin-polarised): 35 s (bands at 23 k-points) and 67 s (bands at 104 k-points) on 16 vCPUs (AMD EPYC).", "Together these used 2.6 vCPU-hours."]}}